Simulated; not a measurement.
{"formula": "CrTcF6", "space_group": "C2/m", "property": "electric field gradients and quadrupole couplings", "method": {"name": "r²SCAN+U (U = 1 eV on Cr)", "program": "dft", "known_error": "In our tests on 74 crystals, none a known magnet or with a U, 83 quadrupole couplings lay typically 10% from the measured ones, but small ones can be far off, and in four salts with nearly degenerate d orbitals Fe's Mössbauer splittings were mostly 1.6 to 3 times too large."}, "notes": ["The gradients are for atoms at rest. Vzz is the tensor's principal value of largest size. A coupling is the size of eQVzz/h, for the isotope's tabulated quadrupole moment Q (Stone, IAEA, INDC(NDS)-0833, 2021). A site's number counts its element's sites in the structure's order.", "The gradients are those of the magnetic state, whose order, uneven filling of the orbitals or slight distortion can give a site a gradient or an asymmetry that the structure's symmetry forbids. Where it makes a site's atoms differ, the largest is given. An NQR line leaves out the hyperfine field of that order, which would split it.", "The remaining notes are on the crystal's structure and ground state.", "r²SCAN+U can choose the wrong magnetic order, or give one to a crystal that really has none."], "caution": "The crystal's structure or ground state is in some doubt; see the notes after the results.", "values": {"sites": {"Cr": {"Vzz_1e21_V_per_m2": -1.15, "asymmetry": 0.31, "Vzz_axis": "towards a neighbouring F", "isotope": "53Cr", "quadrupole_coupling_size_MHz": 4.17, "highest_NQR_line_MHz": 2.12}, "Tc": {"Vzz_1e21_V_per_m2": 17.7, "asymmetry": 0.13, "isotope": "99Tc", "quadrupole_coupling_size_MHz": 55.1, "highest_NQR_line_MHz": 9.17}, "F1": {"Vzz_1e21_V_per_m2": 12.8, "asymmetry": 0.2}, "F2": {"Vzz_1e21_V_per_m2": 14.1, "asymmetry": 0.03}}}, "structure": {"cell": {"a": 8.975, "b": 5.589, "c": 5.112, "beta": 124.46}, "sites": [["Cr", "2a", 0, 0, 0], ["Tc", "2d", 0, 0.5, 0.5], ["F", "4i", 0.2438, 0, 0.1059], ["F", "8j", 0.067, 0.2428, 0.3147]], "relaxed_in": "r²SCAN+U (U = 1 eV on Cr)", "starting_structure": "a calculated one from the Alexandria database"}, "ground_state": {"method": "r²SCAN+U", "program": "dft", "energy_above_hull_meV_per_atom": 54, "magnetic_order": "ferrimagnetic"}, "notes_on_the_results": {"notes": ["By Löwdin's projections, Cr's d orbitals hold 4.05 electrons, and dxy + dx²−y² − (dxz + dyz)/2 − dz² is −0.05, with z along the axis of Vzz. These counts move charge from anions to cations, so they compare only between sites with like neighbours, and to about 0.03 electron. A positive imbalance makes Vzz more positive, but uneven p orbitals, which aren't counted, often outweigh it.", "The remaining notes are on the crystal's structure and ground state.", "The electrons with a U may settle in several states, and this is the lowest that a search found in this cell.", "The crystal has moments on Tc, which has no U, and in our tests on such compounds so narrow a gap in r²SCAN+U was typically a seventh of HSE06's."]}, "run_times": {"this_property": ["r²SCAN+U single point with electric field gradients (8 atoms, 384 k-points, spin-polarised): 24 s on 16 vCPUs (Intel Xeon).", "r²SCAN+U single point (8 atoms, 384 k-points, spin-polarised): 20 s on 16 vCPUs (Intel Xeon).", "Together these used 12 vCPU-minutes."]}}